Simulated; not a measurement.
{"title": "Os dissolved in TaC", "series": ["Guests in TaC, between the sites", "Guests in TaC, on the C site", "Guests in TaC, on the Ta site", "Os in conducting carbides, between the sites", "Os in conducting carbides, on a metal's site", "Os in conducting carbides, on a non-metal's site"], "method": "Plane-wave PAW DFT in our DFT code, in a neutral periodic cell of the ideal crystal, of fixed size, at 0 K, with no zero-point energy or spin–orbit coupling. The learned potential PET-OMat-S 1.0 proposed starting structures, and gives none of the values. r²SCAN relaxed them with quicker settings: a 2×2×2 k-mesh, a smearing of 0.2 eV, coarser grids, larger cores for a host's late metals, and plane waves that fade out around 390 eV. r²SCAN's energies are single points at those structures, on a 5×5×5 mesh (interpolated from a coarser one) with that cutoff at 570 eV and a search for lower electronic and magnetic states, and are extrapolated from a smearing of 0.1 eV to none. PBEsol, RPBE and optB86b-vdW gave single points on the coarse mesh, with spin only where r²SCAN has moments and with those structures stretched to each one's own lattice, and take r²SCAN's correction for the mesh. Tantalum has 13 valence electrons.", "definitions": "A solution energy is that of putting one guest atom in the crystal, and is positive where that costs energy. The guest comes from hexagonal close-packed Os. A removed host atom goes to a reservoir at either of two limits. Each is where the host meets that pure element (body-centred cubic Ta; diamond) or, if that comes first, where the other element's vacancies cost nothing. Each method has its own limits, which are named as in r²SCAN. These are outer bounds, which ignore antisites, the host's other compounds and any that the guest would form. A relaxation volume is by how much the defect would swell a free crystal, from the cell's pressure. The strain energy is roughly what that swelling would take off the solution energy, and hasn't been taken off. A route's highest saddle includes the making of any vacancy, and so is its activation energy in equilibrium, along its easiest direction. Routes and sites that aren't listed aren't compared, and may be lower.", "known_errors": "These solution energies haven't been checked against measurements. Interstitials' barriers in compounds haven't been checked against measurements. In compounds, activation energies were on average 51% off the measured ones, and 9 of 10 were too high. That misses our mark for the values. In tests, a final mesh 1.6 times as dense moved 9 solution energies by 0.03 eV on average (0.9% of their size, and 0.06 eV at most). Cells of twice the size moved 15 solution energies by 0.05 eV on average (1.4% of their size, and 0.19 eV at most). VASP in our DFT code's place moved 9 solution energies by 0.01 eV on average (0.3% of their size, and 0.03 eV at most).", "host": {"name": "TaC", "structure": "rock salt", "space_group": "Fm-3m (225)", "r²SCAN lattice constants, Å": [4.462, 4.462, 4.462], "r²SCAN bulk modulus, GPa": 336, "supercell": "128 sites, at least 12.62 Å from their images", "formation energy, eV per atom": {"r²SCAN": -0.74, "PBEsol": -0.68, "RPBE": -0.65, "optB86b-vdW": -0.7}, "r²SCAN mean Bader charges, e": {"Ta": 2.0, "C": -2.0}, "r²SCAN chemical potentials, in eV from the pure elements'": {"Ta-rich (where C vacancies cost nothing)": {"Ta": -0.85, "C": -0.63}, "C-rich": {"Ta": -1.48, "C": 0.0}}}, "sites": {"on the Ta site": {"solution energy, eV": {"against pure Ta": {"r²SCAN": 3.93, "PBEsol": 3.94, "RPBE": 3.82, "optB86b-vdW": 3.89}, "Ta-rich (where C vacancies cost nothing)": {"r²SCAN": 3.08, "PBEsol": 3.01, "RPBE": 2.93, "optB86b-vdW": 3.1}, "C-rich": {"r²SCAN": 2.45, "PBEsol": 2.58, "RPBE": 2.51, "optB86b-vdW": 2.5}}, "agreement": "r²SCAN, PBEsol, RPBE and optB86b-vdW put its value against pure Ta from 3.82 to 3.94 eV, a spread of 3% of r²SCAN's value.", "in r²SCAN": {"guest's nearest atoms' distances, Å": {"C": [2.18, 2.18, 2.18, 2.29, 2.29, 2.29]}, "guest's Bader charge, e": 0.76, "guest's Bader volume, Å³": 13.6, "guest's moment, μB": 0.0, "relaxation volume, Å³": -1.4, "those distances in the perfect crystal, Å": {"C": [2.23, 2.23, 2.23, 2.23, 2.23, 2.23]}, "guest's distance from the site, Å": 0.15, "largest move of a host atom, Å": 0.06, "strain energy of the fixed cell, eV": 0.0, "atoms around the guest (x y z from it, Å)": "C 0.09 0.10 -2.18; C 0.09 -2.18 0.10; C -2.18 0.09 0.10; C 2.28 0.09 0.09; C 0.09 2.28 0.09; C 0.09 0.09 2.29; Ta 0.09 -2.11 -2.11; Ta -2.11 0.09 -2.11; Ta -2.11 -2.11 0.09; Ta 2.32 0.09 -2.13; Ta 2.32 -2.14 0.09; Ta 0.09 2.32 -2.13; Ta -2.14 2.32 0.09; Ta -2.14 0.09 2.32; Ta 0.09 -2.14 2.32; Ta 2.32 2.32 0.09; Ta 2.32 0.08 2.32; Ta 0.08 2.32 2.32"}}, "on the C site": {"solution energy, eV": {"against pure C": {"r²SCAN": 6.83, "PBEsol": 6.87, "RPBE": 6.62, "optB86b-vdW": 6.69}, "Ta-rich (where C vacancies cost nothing)": {"r²SCAN": 6.2, "PBEsol": 6.44, "RPBE": 6.21, "optB86b-vdW": 6.1}, "C-rich": {"r²SCAN": 6.83, "PBEsol": 6.87, "RPBE": 6.62, "optB86b-vdW": 6.69}}, "agreement": "r²SCAN, PBEsol, RPBE and optB86b-vdW put its value against pure C from 6.62 to 6.87 eV, a spread of 4% of r²SCAN's value.", "in r²SCAN": {"guest's nearest atoms' distances, Å": {"Ta": [2.43, 2.43, 2.43, 2.43, 2.43, 2.43]}, "guest's Bader charge, e": -1.52, "guest's Bader volume, Å³": 18.2, "guest's moment, μB": 0.0, "relaxation volume, Å³": 15.3, "those distances in the perfect crystal, Å": {"Ta": [2.23, 2.23, 2.23, 2.23, 2.23, 2.23]}, "guest's distance from the site, Å": 0.0, "largest move of a host atom, Å": 0.2, "strain energy of the fixed cell, eV": 0.17, "atoms around the guest (x y z from it, Å)": "Ta 0.00 0.00 2.43; Ta 0.00 2.43 0.00; Ta -2.43 0.00 0.01; Ta 2.43 0.00 0.00; Ta 0.00 0.00 -2.43; Ta 0.00 -2.43 0.01; C -2.26 0.00 -2.26; C 0.00 -2.26 -2.26; C 0.00 2.26 -2.26; C 2.26 2.26 0.00; C 2.26 0.00 -2.26; C -2.26 -2.26 0.00; C -2.26 2.26 0.00; C 2.26 -2.26 0.00; C 0.00 2.26 2.26; C 2.26 0.00 2.26; C -2.26 0.00 2.26; C 0.00 -2.26 2.26"}}, "added, as an interstitial": {"solution energy, eV": {"r²SCAN": 10.11, "PBEsol": 10.34, "RPBE": 9.8, "optB86b-vdW": 10.12}, "agreement": "r²SCAN, PBEsol, RPBE and optB86b-vdW put it from 9.80 to 10.34 eV, a spread of 5% of r²SCAN's value.", "in r²SCAN": {"form": "The guest lies off the sites, 1.34 Å from the nearest. Empty or shared site: Ta (1.3 Å from the guest). An atom of Ta (2.2 Å from the guest) lies off the sites, 2.02 Å from an atom of C.", "guest's nearest atoms' distances, Å": {"C": [1.98, 1.98, 1.98, 2.51], "Ta": [2.24, 2.52, 2.52, 2.52]}, "guest's Bader charge, e": 0.0, "guest's Bader volume, Å³": 13.5, "guest's moment, μB": 0.0, "relaxation volume, Å³": 26.6, "atoms around the guest (x y z from it, Å)": "C -1.66 0.77 0.76; C 0.77 -1.66 0.76; C 0.77 0.77 -1.66; Ta 1.29 1.29 1.29; C -1.45 -1.45 -1.45; Ta -1.66 -1.66 0.90; Ta -1.66 0.91 -1.66; Ta 0.91 -1.66 -1.66; C 0.81 0.81 3.19; C 0.81 3.20 0.81; C 3.20 0.81 0.81; Ta -1.47 0.78 3.01; Ta 0.78 -1.47 3.01; Ta -1.47 3.01 0.78; Ta 0.78 3.01 -1.47; Ta 3.01 -1.47 0.78; Ta 3.01 0.78 -1.47", "strain energy of the fixed cell, eV": 0.52}}}, "compared": {"Ta-rich (where C vacancies cost nothing)": {"lowest of these sites": {"r²SCAN": "Ta site", "PBEsol": "Ta site", "RPBE": "Ta site", "optB86b-vdW": "Ta site"}, "each route's highest saddle over the guest on its lowest site, eV": {"as an interstitial": {"r²SCAN": 8.35, "PBEsol": 8.59, "RPBE": 8.17, "optB86b-vdW": 8.27}, "by Ta vacancies": {"r²SCAN": 7.0, "PBEsol": 7.9, "RPBE": 6.69, "optB86b-vdW": 7.57}, "by C vacancies": {"r²SCAN": 5.7, "PBEsol": 5.95, "RPBE": 5.58, "optB86b-vdW": 5.53}}, "lowest of these routes": {"r²SCAN": "by C vacancies", "PBEsol": "by C vacancies", "RPBE": "by C vacancies", "optB86b-vdW": "by C vacancies"}}, "C-rich": {"lowest of these sites": {"r²SCAN": "Ta site", "PBEsol": "Ta site", "RPBE": "Ta site", "optB86b-vdW": "Ta site"}, "each route's highest saddle over the guest on its lowest site, eV": {"as an interstitial": {"r²SCAN": 8.98, "PBEsol": 9.02, "RPBE": 8.59, "optB86b-vdW": 8.87}, "by Ta vacancies": {"r²SCAN": 6.37, "PBEsol": 7.47, "RPBE": 6.28, "optB86b-vdW": 6.98}, "by C vacancies": {"r²SCAN": 7.59, "PBEsol": 7.24, "RPBE": 6.82, "optB86b-vdW": 7.33}}, "lowest of these routes": {"r²SCAN": "by Ta vacancies", "PBEsol": "by C vacancies", "RPBE": "by Ta vacancies", "optB86b-vdW": "by Ta vacancies"}}}, "run_times": ["r²SCAN relaxation of the perfect supercell, in our DFT code (128 atoms): 65 s on 16 vCPUs (AMD EPYC).", "r²SCAN single points at the full cutoff, on the fine mesh with a search for lower electronic states, and on the coarse mesh, in our DFT code (128 atoms): 830 s on 32 vCPUs (Intel Xeon).", "single points in PBEsol, RPBE, optB86b-vdW, in our DFT code (128 atoms): 298 s on 8 vCPUs (AMD EPYC).", "relaxations of a reference crystal or molecule in each functional, in our DFT code, 8 runs (1 to 8 atoms): 9 to 24 s each on 8 vCPUs (AMD EPYC).", "a search for single sites' forms with the learned potential PET-OMat-S 1.0, which only proposes structures, 2 runs (128 atoms): 73 to 94 s each on 4 vCPUs (AMD EPYC).", "r²SCAN relaxations of one site, in our DFT code, 2 runs (128 atoms): 211 to 231 s each on 8 vCPUs (AMD EPYC 9755).", "r²SCAN single points at the full cutoff, on the fine mesh with a search for lower electronic states, and on the coarse mesh, in our DFT code, 4 runs (128 to 129 atoms): 40 to 55 s each on one H100.", "single points in PBEsol, RPBE, optB86b-vdW, in our DFT code, 3 runs (128 to 129 atoms): 17 to 19 s each on one H100.", "a search for forms and paths with the learned potential PET-OMat-S 1.0, which only proposes structures (129 atoms): 1,598 s on 8 vCPUs (AMD EPYC).", "a stretch of the search for the lowest path, which is many r²SCAN relaxations and elastic bands, in our DFT code (129 atoms): 293 s on one H100."]}